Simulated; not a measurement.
{"material": "amorphous SiO₂/largely crystalline HfO₂ with an oxide layer of 75% Y and 25% Eu", "family": "dipole layers between amorphous silica and largely crystalline hafnia", "design": {"dopant": "Y", "codopant": "Eu", "share": 25}, "added_cations_1e14_per_cm2": {"Eu": 1.81, "Y": 5.44}, "method": "Learned potentials made this structure. NEP89 quenched the two films, and PET-MAD relaxed them, and then, with every mass set to 25 u, melted the middle of the stack at 5000 K, held it at 3200 K for 4.5 ps, cooled it to 1400 K in 9 ps and then to 100 K, and relaxed it. r²SCAN in VASP at 420 eV (PAW, Γ point, dipole correction) then relaxed it for up to 12 steps, towards 0.12 eV/Å. Atoms tagged 0 stayed where the potentials put them, and those tagged 2 moved as one body. A threshold shift is the vacuum step of a blank, which is the same stack with a layer of HfO₂, less this stack's. The learned potential is poor for open 4f shells, so it melted Y in place of Eu, and only the DFT relaxation tells the two apart. There Eu is trivalent, with its 4f electrons held in the core, so their levels are left out of the gap. Our DFT code has no PAW file of Eu, Gd or Yb with 4f in the core, so VASP calculated these cells. The undoped ones are our DFT code's.", "check_against_measurements": "This method missed its check: for six elements, differences between mean shifts were 0.32 V off, where 0.25 was allowed and predicting no change gives 0.44. That supports a large change's direction, and not its size. The other quantities are unchecked. No measured shift was compared for Eu. Measured with Y alone, in other stacks: −0.14 V for 0.1 nm of its oxide, and −0.22 V for 0.7 nm (Zheng et al., IEEE Transactions on Electron Devices, 2022).", "limits": "There is no silicon channel, gate metal or fixed charge, and the layer was put at the interface by hand. The potentials have no explicit long-range electrostatics. PET-MAD's energies favour large dipoles more than r²SCAN's do, so it probably exaggerates differences between layers. The slab's free faces can set its gap. The melt's height is fixed by an assumed volume for each oxide, which the added thickness mostly repeats.", "note": "This is one small glass. Its step scatters from glass to glass by 0.6 to 1.2 V, depending on the layer, so only the mean of many is a prediction. A state's shares are of its weight inside VASP's PAW spheres, and another division would give other shares.", "zero_of_the_shifts": "The blank only adds HfO₂ to HfO₂, which should shift nothing, yet its vacuum step lies 0.26 ± 0.05 V from that of the stack with no layer, for an unknown cause. So the zero of these shifts is unsure by about that much, and those from the blank were mostly more negative than the measured ones.", "threshold_shift_of_all_cells_V": {"mean": -0.601, "standard_error": 0.073, "cells": 128, "mean_from_the_stack_with_no_layer": -0.336}, "r2SCAN": {"vacuum_step_hafnia_less_silica_eV": -0.759, "slab_gap_eV": 4.394, "highest_filled_state_shares": {"O": 0.91, "Si": 0.0, "Hf": 0.09, "Eu": 0.0, "Y": 0.0}, "lowest_empty_state_shares": {"O": 0.14, "Si": 0.0, "Hf": 0.86, "Eu": 0.0, "Y": 0.0}, "threshold_shift_V": -0.859, "largest_force_left_eV_per_angstrom": 0.231, "dopants": {"Eu": {"effective_coordination_number": 5.21, "oxygen_bond_angstrom": 2.311, "share_of_its_oxygens_on_Si": 0.5, "share_of_its_oxygens_on_Hf": 0.67}, "Y": {"effective_coordination_number": 4.93, "oxygen_bond_angstrom": 2.235, "share_of_its_oxygens_on_Si": 0.54, "share_of_its_oxygens_on_Hf": 0.69}}, "Si_O_Si_bridges": 38, "oxygens_on_one_Si": 20, "O_O_bonds": 0}, "structure_from_the_learned_potentials": {"cell_angstrom": [10.5, 10.5, 30.0], "elements": "O O O O O O Si Si O Si Si O Si Si O O O Si O O O O O Si O Si O O O O O O Si O O Si Si Si O Si O O O O Si O O O Si O O Si Si Si O Si O O O Si O Si O O O Si O O O Si O O O Hf O Hf O O Hf O O O O O Hf Hf O O O O O O Hf O Hf O O O O Hf O O O O O O Hf Hf Hf Hf O O Hf O O O Hf Hf O O O Hf O O O Hf Hf Hf O Hf O O O Hf Hf O O Hf O O O O O Hf Eu O O Y O Y O Y O O Eu O Y Y O O Y O O O", "tags": "01001011010111000000111110000110010111011001010100001110001000111111111121122112221212221211211211112221111212112222212221212222212112111211211111111111111111111111", "positions_angstrom": [[6.141, 8.973, 7.73], [0.408, 2.736, 11.864], [9.391, 1.949, 9.49], [10.166, 5.298, 6.684], [1.07, 8.13, 10.478], [6.963, 2.756, 8.843], [8.341, 3.176, 9.573], [2.464, 10.046, 16.841], [1.742, 6.793, 5.912], [4.514, 8.752, 10.941], [8.683, 5.002, 7.29], [6.715, 0.873, 16.576], [3.792, 2.28, 13.084], [0.969, 1.434, 12.656], [5.403, 3.307, 6.885], [3.148, 7.397, 8.089], [1.824, 9.548, 8.413], [3.17, 6.574, 6.684], [3.683, 3.306, 8.863], [4.172, 9.455, 9.479], [9.4, 0.11, 16.68], [4.832, 1.239, 13.687], [0.83, 8.588, 13.13], [3.491, 3.672, 10.509], [3.148, 8.715, 11.936], [0.199, 6.823, 6.434], [8.494, 9.266, 7.006], [4.538, 7.1, 5.956], [6.724, 8.22, 5.435], [2.078, 4.442, 10.927], [0.788, 4.853, 13.427], [7.877, 6.436, 7.069], [0.592, 8.653, 9.0], [4.73, 4.614, 11.05], [10.077, 9.801, 9.484], [9.032, 0.418, 9.938], [1.54, 9.043, 11.764], [7.025, 7.643, 16.082], [7.638, 0.006, 9.244], [8.349, 5.038, 11.587], [2.217, 1.961, 13.598], [3.407, 5.007, 6.936], [8.854, 4.558, 8.864], [9.951, 5.212, 11.232], [5.357, 8.448, 6.373], [7.139, 5.887, 10.848], [4.016, 9.436, 6.715], [8.165, 4.524, 15.672], [8.147, 7.855, 6.224], [7.968, 3.675, 6.605], [6.979, 1.038, 6.897], [7.304, 10.127, 7.718], [8.691, 0.809, 13.087], [5.58, 5.798, 10.315], [7.677, 1.943, 13.536], [4.506, 4.257, 7.851], [0.11, 7.644, 7.836], [5.345, 5.358, 8.765], [6.463, 6.218, 16.703], [3.329, 9.028, 8.164], [9.567, 7.525, 5.456], [6.842, 2.643, 7.233], [7.998, 3.507, 11.119], [10.249, 0.949, 13.645], [5.624, 9.42, 11.852], [8.172, 0.999, 17.288], [3.62, 2.339, 11.442], [3.154, 8.561, 17.112], [4.892, 7.207, 10.605], [0.715, 4.357, 11.858], [3.554, 0.55, 16.249], [8.819, 0.484, 11.518], [10.325, 3.526, 24.563], [4.894, 1.886, 16.851], [8.187, 0.295, 18.83], [10.324, 10.216, 23.038], [5.074, 9.098, 22.751], [6.852, 2.466, 20.53], [5.195, 1.339, 20.438], [5.073, 6.376, 22.551], [5.074, 3.846, 22.741], [6.822, 3.527, 24.561], [4.952, 5.165, 18.698], [8.574, 9.101, 22.745], [5.127, 6.354, 20.422], [6.824, 4.965, 23.032], [10.326, 6.332, 24.503], [10.322, 1.083, 24.515], [10.349, 5.555, 20.767], [1.573, 9.096, 22.746], [6.799, 5.188, 20.939], [5.02, 7.82, 18.85], [1.573, 7.624, 24.135], [3.356, 5.08, 20.861], [3.363, 3.775, 19.046], [8.575, 3.851, 22.749], [1.897, 5.291, 18.72], [1.366, 9.699, 15.723], [5.76, 8.218, 15.209], [7.211, 4.382, 17.369], [5.082, 1.125, 22.554], [8.574, 6.378, 22.549], [3.321, 8.772, 24.565], [6.847, 10.401, 20.942], [10.151, 2.576, 20.292], [1.383, 8.088, 19.371], [3.346, 9.028, 19.377], [1.574, 2.377, 24.14], [6.778, 9.06, 19.249], [5.073, 7.625, 24.138], [3.433, 7.592, 20.763], [6.721, 7.63, 20.645], [10.326, 4.963, 23.032], [3.324, 6.329, 24.507], [1.578, 6.373, 22.549], [10.322, 8.773, 24.562], [3.324, 10.21, 23.037], [8.498, 1.483, 20.531], [6.823, 6.333, 24.506], [6.824, 8.774, 24.564], [8.575, 1.131, 22.554], [1.553, 1.418, 20.389], [1.576, 3.844, 22.745], [8.831, 8.098, 19.517], [3.325, 3.524, 24.562], [3.325, 4.962, 23.032], [8.573, 7.628, 24.134], [5.075, 2.379, 24.136], [3.326, 1.082, 24.506], [8.422, 6.344, 20.407], [1.57, 1.124, 22.557], [1.917, 10.451, 18.359], [5.058, 10.327, 19.04], [6.824, 10.216, 23.039], [9.735, 5.544, 14.868], [1.661, 2.625, 18.797], [3.182, 6.058, 15.357], [8.574, 2.378, 24.14], [8.446, 2.594, 17.68], [8.527, 5.212, 18.671], [6.828, 1.084, 24.514], [7.308, 8.621, 17.333], [3.121, 10.406, 20.857], [1.72, 6.412, 20.406], [10.483, 3.996, 18.447], [8.18, 9.932, 13.785], [10.42, 0.024, 20.71], [2.334, 4.101, 15.185], [8.22, 5.141, 13.193], [4.347, 6.593, 17.093], [3.405, 3.398, 16.929], [2.251, 7.839, 14.708], [0.313, 4.44, 16.156], [3.389, 2.417, 20.629], [6.005, 9.961, 13.86], [8.397, 7.354, 15.253], [9.841, 9.148, 14.976], [6.631, 3.686, 14.098], [5.915, 3.425, 16.096], [1.372, 0.192, 11.681], [10.245, 9.46, 18.778], [4.174, 3.699, 13.758], [5.039, 2.47, 18.693], [0.38, 7.132, 15.3]]}, "structure_after_r2SCAN": {"cell_angstrom": [10.5, 10.5, 30.0], "elements": "O O O O O O Si Si O Si Si O Si Si O O O Si O O O O O Si O Si O O O O O O Si O O Si Si Si O Si O O O O Si O O O Si O O Si Si Si O Si O O O Si O Si O O O Si O O O Si O O O Hf O Hf O O Hf O O O O O Hf Hf O O O O O O Hf O Hf O O O O Hf O O O O O O Hf Hf Hf Hf O O Hf O O O Hf Hf O O O Hf O O O Hf Hf Hf O Hf O O O Hf Hf O O Hf O O O O O Hf Eu O O Y O Y O Y O O Eu O Y Y O O Y O O O", "tags": "01001011010111000000111110000110010111011001010100001110001000111111111121122112221212221211211211112221111212112222212221212222212112111211211111111111111111111111", "positions_angstrom": [[6.141, 8.973, 7.73], [0.445, 2.542, 11.71], [9.391, 1.949, 9.49], [10.166, 5.298, 6.684], [1.049, 8.037, 10.437], [6.963, 2.756, 8.843], [8.343, 3.163, 9.563], [2.47, 9.423, 16.839], [1.742, 6.793, 5.912], [4.548, 8.724, 10.917], [8.683, 5.002, 7.29], [6.626, 0.246, 16.276], [3.851, 2.062, 13.042], [0.952, 1.27, 12.574], [5.403, 3.307, 6.885], [3.148, 7.397, 8.089], [1.824, 9.548, 8.413], [3.17, 6.574, 6.684], [3.683, 3.306, 8.863], [4.172, 9.455, 9.479], [9.311, -0.413, 16.452], [4.69, 0.99, 13.899], [0.897, 8.34, 13.113], [3.588, 3.563, 10.531], [3.177, 8.579, 11.871], [0.199, 6.823, 6.434], [8.494, 9.266, 7.006], [4.538, 7.1, 5.956], [6.724, 8.22, 5.435], [2.171, 4.292, 10.988], [0.759, 4.546, 13.387], [7.877, 6.436, 7.069], [0.592, 8.653, 9.0], [4.815, 4.54, 11.044], [10.077, 9.801, 9.484], [9.036, 0.414, 9.93], [1.571, 8.868, 11.754], [6.878, 7.044, 15.821], [7.638, 0.006, 9.244], [8.404, 4.958, 11.565], [2.232, 1.802, 13.472], [3.407, 5.007, 6.936], [8.854, 4.558, 8.864], [10.012, 5.06, 11.185], [5.357, 8.448, 6.373], [7.202, 5.836, 10.841], [4.016, 9.436, 6.715], [8.177, 4.082, 15.614], [8.147, 7.855, 6.224], [7.968, 3.675, 6.605], [6.979, 1.038, 6.897], [7.304, 10.127, 7.718], [8.712, 0.613, 13.084], [5.633, 5.761, 10.32], [7.596, 1.654, 13.532], [4.506, 4.257, 7.851], [0.11, 7.644, 7.836], [5.345, 5.358, 8.765], [6.242, 5.6, 16.323], [3.329, 9.028, 8.164], [9.567, 7.525, 5.456], [6.842, 2.643, 7.233], [7.989, 3.444, 11.111], [10.26, 0.869, 13.618], [5.622, 9.455, 11.806], [8.05, 0.391, 17.081], [3.79, 2.172, 11.392], [3.167, 7.929, 17.04], [4.974, 7.184, 10.594], [0.746, 4.155, 11.801], [3.518, -0.134, 16.104], [8.859, 0.443, 11.499], [10.404, 2.674, 24.32], [4.808, 1.346, 16.409], [8.108, -0.414, 18.576], [10.403, 9.365, 22.795], [5.153, 8.247, 22.507], [6.838, 1.651, 20.276], [5.204, 0.511, 20.198], [5.152, 5.525, 22.308], [5.154, 2.995, 22.498], [6.901, 2.676, 24.318], [5.24, 4.267, 18.49], [8.653, 8.25, 22.502], [5.235, 5.52, 20.223], [6.903, 4.114, 22.788], [10.405, 5.481, 24.26], [10.401, 0.232, 24.272], [10.449, 4.762, 20.42], [1.652, 8.245, 22.503], [6.912, 4.395, 20.72], [5.026, 6.941, 18.685], [1.652, 6.773, 23.892], [3.466, 4.247, 20.625], [3.474, 2.968, 18.865], [8.654, 3.0, 22.506], [2.24, 4.698, 18.433], [1.233, 9.113, 15.876], [5.79, 7.74, 14.832], [7.105, 3.8, 17.27], [5.16, 0.274, 22.311], [8.653, 5.527, 22.305], [3.4, 7.921, 24.322], [6.943, 9.595, 20.725], [10.176, 1.72, 20.024], [1.424, 7.334, 19.215], [3.41, 8.216, 19.252], [1.653, 1.526, 23.896], [6.8, 8.272, 19.05], [5.152, 6.774, 23.895], [3.502, 6.77, 20.611], [6.782, 6.831, 20.444], [10.405, 4.112, 22.789], [3.403, 5.478, 24.264], [1.657, 5.522, 22.306], [10.401, 7.922, 24.319], [3.403, 9.359, 22.794], [8.49, 0.673, 20.31], [6.902, 5.482, 24.263], [6.903, 7.923, 24.32], [8.654, 0.28, 22.311], [1.592, 0.631, 20.15], [1.655, 2.993, 22.502], [8.856, 7.373, 19.256], [3.404, 2.672, 24.319], [3.404, 4.111, 22.789], [8.652, 6.777, 23.89], [5.154, 1.528, 23.893], [3.405, 0.23, 24.263], [8.486, 5.63, 20.202], [1.649, 0.273, 22.314], [1.983, 9.822, 18.372], [5.096, 9.44, 18.921], [6.903, 9.365, 22.796], [9.7, 5.14, 14.838], [1.731, 1.991, 18.634], [3.118, 5.601, 15.198], [8.653, 1.527, 23.897], [8.275, 1.98, 17.528], [8.506, 4.617, 18.457], [6.907, 0.232, 24.271], [7.156, 7.953, 17.124], [3.223, 9.601, 20.696], [1.833, 5.646, 20.179], [10.471, 3.348, 18.289], [8.284, 9.645, 13.632], [10.459, -0.782, 20.486], [2.231, 3.687, 15.034], [8.299, 4.966, 13.166], [4.142, 5.693, 17.058], [3.447, 2.897, 16.682], [2.284, 7.424, 14.667], [0.31, 3.972, 16.073], [3.441, 1.597, 20.424], [6.076, 9.721, 13.908], [8.362, 6.843, 15.136], [9.802, 8.652, 14.849], [6.647, 3.513, 14.014], [5.975, 2.859, 15.91], [1.365, 0.001, 11.658], [10.286, 8.713, 18.54], [4.256, 3.484, 13.668], [4.921, 1.532, 18.356], [0.382, 6.696, 15.214]]}, "run_times": ["melt and quench of 2 cells with the learned potential PET-MAD, 64 runs (164 atoms): 2,312 to 5,777 s each on 4 vCPUs (AMD EPYC, Intel Xeon).", "r²SCAN relaxation in VASP, 128 runs (164 atoms): 1,114 to 4,416 s each on 16 vCPUs (AMD EPYC, Intel Xeon).", "HSE06 single point in VASP, 4 runs (164 atoms): 1,417 to 2,151 s each on 16 vCPUs (AMD EPYC)."]}